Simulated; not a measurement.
{"formula": "MgFeSi2O6", "space_group": "C2/c", "property": "surface energy and band edges", "of": {"face": "(0 1 0)", "termination": "MgO2, with FeSi2O2 at 1.31 Å beneath it as cut"}, "method": {"name": "r²SCAN+U (U = 2.5 eV on Fe) on a slab", "program": "dft"}, "notes": ["The cut parts a slightly buckled plane of atoms, and a face that ends in the whole plane can have very different values.", "The cut breaks 8.0 Fe–O (2.06 Å) and 8.0 Mg–O (2.04 Å) bonds per nm², for the two new faces together.", "In the slab, the orbitals that have a U started from the crystal's own filling. The free atoms were slightly shaken. The outer ions' other fillings weren't searched, and one may lie lower.", "The slab is bare and stoichiometric. A learned potential (PET-OMat) chose its cut and starting positions, from which r²SCAN+U relaxed it.", "The remaining notes are on the crystal's structure and ground state.", "In our tests on oxides, the gap in r²SCAN with a U missed measured ones by 0.5 eV on average, and was about as often too wide as too narrow.", "r²SCAN+U can choose the wrong magnetic order, or give one to a crystal that really has none."], "caution": "Some of these results are doubtful; see the notes after them.", "values": {"surface_energy_J_per_m2": null, "ionisation_energy_eV": null, "electron_affinity_eV": null}, "structure": {"cell": {"a": 10.073, "b": 8.881, "c": 5.358, "beta": 112.02}, "sites": [["Mg", "4e", 0, 0.2385, 0.25], ["Fe", "4e", 0, 0.5969, 0.25], ["Si", "8f", 0.2063, 0.0883, 0.6959], ["O", "8f", 0.1184, 0.2418, 0.6494], ["O", "8f", 0.121, 0.404, 0.1765], ["O", "8f", 0.1523, 0.0288, 0.3779]], "relaxed_in": "r²SCAN+U (U = 2.5 eV on Fe)", "starting_structure": "a calculated one from the Alexandria database", "slab": {"atoms": 80, "thickness_A": 17.8, "surface_cell": {"a": 5.36, "b": 9.47, "gamma": 99.6}}}, "ground_state": {"method": "r²SCAN+U", "program": "dft", "energy_above_hull_meV_per_atom": 32, "magnetic_order": "antiferromagnetic"}, "notes_on_the_results": {"notes": ["Those differ slightly, which adds to the error of any difference between the runs, and can by itself fail a check.", "The slab, or the cell that it's set against, may not have kept the crystal's state of spins and orbitals. So its figures are unreliable, and none is given as a value.", "The remaining notes are on the crystal's structure and ground state.", "The crystal lies 32 meV per atom above another structure of this formula, one from the Materials Project in space group Pbca."], "on_the_method": {"known_error": "None applies, since it gives no value."}}, "run_times": {"this_property": ["The learned potential PET-OMat, first guess at the structure, which DFT may not use (40 atoms): 11 s on 4 vCPUs (AMD EPYC).", "The learned potential PET-OMat, screening and relaxations of candidate slabs, 5 runs: from 11 s (at most 96 atoms) to 18 min (at most 200 atoms, 9 faces) on 16 vCPUs, summing to 32 min.", "r²SCAN+U relaxation in a fixed cell, 7 runs (spin-polarised): from 73 s (40 atoms, 30 k-points, 5 steps) to 8.7 min (200 atoms, 4 k-points, cell with vacuum, 6 steps) on 16 vCPUs, summing to 26 min.", "r²SCAN+U single point, 10 runs (spin-polarised): from 12 s (40 atoms, 32 k-points) to 4.2 min (200 atoms, 6 k-points, cell with vacuum) on 16 vCPUs (AMD EPYC), summing to 13 min.", "r²SCAN+U single point with band energies, 3 runs (spin-polarised): from 10 s (40 atoms, 16 k-points, bands at 1 k-point) to 15 min (200 atoms, 6 k-points, bands at 17 k-points, cell with vacuum) on 16 vCPUs (AMD EPYC), summing to 21 min.", "HSE06 single point with band energies (40 atoms, 16 k-points, bands at 1 k-point, spin-polarised): 70 s on 16 vCPUs (AMD EPYC).", "HSE06 single point (80 atoms, 3 k-points, spin-polarised, cell with vacuum): 2.4 h on 16 vCPUs (AMD EPYC).", "HSE06 single point (120 atoms, 4 k-points, spin-polarised, cell with vacuum): 5.0 h on 32 vCPUs (Intel Xeon).", "r²SCAN+U relaxation in a fixed cell, with its SCF unconverged (80 atoms, 6 k-points, spin-polarised, cell with vacuum, 2 steps): 22 min on 16 vCPUs (AMD EPYC).", "r²SCAN+U relaxation in a fixed cell (80 atoms, 6 k-points, spin-polarised, cell with vacuum, 26 steps): 1.7 h on 32 vCPUs (AMD EPYC).", "HSE06 single point, with its SCF unconverged (120 atoms, 4 k-points, spin-polarised, cell with vacuum): 28 min on 32 vCPUs (Intel Xeon).", "Together these used 301 vCPU-hours.", "These runs were for 3 cuts of its faces together."]}}